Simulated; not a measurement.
{"formula": "K2TlPaS4", "space_group": "P2/m", "property": "refractive index and optical absorption", "method": {"name": "r²SCAN+rVV10 by independent particles, moved to HSE06's gap, without excitons, local fields, phonons or spin–orbit coupling", "program": "dft", "known_error": "In our tests on 54 crystals with direct gaps over 1.2 eV, it missed the refractive index measured below the gap by 3% on average, while Abbe numbers were about a quarter too high, and absorption near the edge was often only half the measured."}, "notes": ["If p, d or f levels of Tl and Pa form a band edge, spin–orbit coupling mixes them, which can brighten a weak or forbidden transition, though not one that parity forbids, and can shrink the spread between polarisations. r²SCAN+rVV10 misplaces the f levels of Pa, so the transitions from or to them are unreliable.", "The onsets share the error of HSE06's gap. In our three tests on gaps that end in an empty f level, HSE06 without spin–orbit coupling lay 0 to 1.1 eV above the measured optical gap.", "Coordinates of k are in the reciprocal axes of the conventional cell.", "The remaining notes are on the crystal's structure and ground state.", "Few compounds of Pa have been made, so a missing competing phase is likelier than usual.", "Without spin–orbit coupling, a narrow gap in r²SCAN+rVV10 of a compound of Sb, Te, Hg or Tl can be too wide as well as too narrow.", "With spin–orbit coupling a gap in r²SCAN+rVV10 is usually too narrow, so it needn't be nearer the real one than the gap without."], "caution": "Some of these results are doubtful; see the notes after them.", "structure": {"cell": {"a": 7.455, "b": 4.163, "c": 7.683, "beta": 108.55}, "sites": [["K", "1a", 0, 0, 0], ["K", "1f", 0, 0.5, 0.5], ["Tl", "1e", 0.5, 0.5, 0], ["Pa", "1g", 0.5, 0, 0.5], ["S", "2m", 0.2926, 0, 0.7072], ["S", "2n", 0.296, 0.5, 0.2968]], "relaxed_in": "r²SCAN+rVV10", "starting_structure": "a calculated one from the Alexandria database"}, "values": {"refractive_index_at_long_wavelengths": 2.3, "electronic_permittivity": 5.28, "refractive_index_at_589_nm": 2.46, "refractive_index_at_589_nm_by_polarisation": {"nearly perpendicular to the bc plane": 2.24, "along b": 2.47, "at 10° from c": 2.66}, "birefringence_at_long_wavelengths": 0.307, "birefringence_at_589_nm": 0.416, "abbe_number": null, "onset_of_direct_absorption_at_1_per_μm_eV": 2.67, "onset_above_band_gap_eV": 0.71, "onset_of_direct_absorption_at_10_per_μm_eV": 3.31, "direct_absorption_at_589_nm_per_μm": 0, "efficiency_of_an_ideal_solar_cell_0.5_μm_thick_by_direct_absorption_percent": 7.7}, "ground_state": {"method": "r²SCAN+rVV10", "program": "dft", "energy_above_hull_meV_per_atom": 18, "magnetic_order": "none"}, "notes_on_the_results": {"notes": ["Every transition is moved up by 0.93 eV, which makes the least direct gap 2.26 eV, as in HSE06. The band gap in HSE06 is 1.96 eV, and without phonons nothing is absorbed between the two.", "The transition across r²SCAN+rVV10's least direct gap, at the zone-boundary point k = (0, 0, 0.5), is forbidden or nearly so: its Kane energy 2|p|²/m is under 0.01 eV. The first transition at that point whose mean Kane energy is 1 eV or more lies 2.79 eV higher.", "Direct absorption that is under 1 per μm, but can still matter in a thick piece, begins at the least direct gap of 2.26 eV.", "Some polarisation reaches 1 per μm at 2.65 eV, and at 3.23 eV all of them do, a spread of 0.58 eV. The first polarisation lies along c and the last nearly perpendicular to the bc plane, 85° apart.", "Up to 9 eV, the mean ε₂, smoothed by 0.1 eV, has peaks of 3.6 at 3.5 eV, 5.3 at 4.8 eV and 8.2 at 6.0 eV.", "The mean index rises by 0.1857 from 656 to 486 nm, for an Abbe number of 7.9, which doesn't count, since the crystal absorbs at or near those wavelengths.", "Sunlight (AM1.5G) offers 15.5 mA/cm² above the band gap of 1.96 eV, of which a film 500 nm thick on a mirror, with no reflection at its front, absorbs 5.1 by direct transitions. With only the radiative loss of a perfect absorber with that gap, a film's efficiency would be 7.7%.", "Spin–orbit coupling, which is left out, narrows the least direct gap by 0.24 eV, and may move the onsets by as much. The absorption at 589 nm could then be much stronger."]}, "run_times": {"this_property": ["HSE06 single point with band energies (8 atoms, 72 k-points, bands at 6 k-points): 2.4 min on 16 vCPUs (Intel Xeon).", "r²SCAN+rVV10 single point with independent-particle optics (8 atoms, 80 k-points, 87 bands, k·p interpolation between the k-points): 42 s on 4 vCPUs (Intel Xeon).", "r²SCAN+rVV10 single point with independent-particle optics (8 atoms, 80 k-points, 1 k-point for the optics, 25 empty bands): 26 s on 4 vCPUs (Intel Xeon).", "Together these used 42 vCPU-minutes."]}}